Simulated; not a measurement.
{"formula": "Bi2Pd(SeO3)4", "space_group": "P2_1/c", "property": "elastic stiffness", "method": {"name": "r²SCAN, from the stresses under strains of about 1% with the atoms relaxed, at 0 K", "program": "dft", "known_error": "In our tests of r²SCAN on semiconductors and insulators without moments, the bulk modulus was typically 6% from the measured one (167 crystals), and the shear modulus 4%, mostly too high (57)."}, "notes": ["The constants are the independent ones, in Voigt's notation, with x along a and y in the plane of a and b.", "The first three moduli are a polycrystal's, as Hill's means of Reuss's and Voigt's bounds, and they give the sound speeds and the Debye temperature. The hydrostatic bulk modulus is a single crystal's, in the limit of zero pressure. The minimum conductivity is Cahill's estimate of what vibrations alone would carry in the same solid fully disordered, at high temperature, and isn't the crystal's.", "An elastically stable crystal can still have unstable vibrations.", "The values leave out spin–orbit coupling."], "values": {"bulk_modulus_GPa": 41.6, "shear_modulus_GPa": 21.6, "young_modulus_GPa": 55.2, "poisson_ratio": 0.28, "elastically_stable": true, "elastic_constants_GPa": {"C11": 59.6, "C12": 21.4, "C13": 32.7, "C22": 52.9, "C23": 37.1, "C33": 109, "C44": 36.6, "C55": 20.3, "C66": 21.2, "C15": -9.6, "C25": 3.7, "C35": 6.7, "C46": -12.4}, "density_g_per_cm3": 5.71, "hydrostatic_bulk_modulus_GPa": 38.3, "bulk_modulus_bounds_GPa": [38.3, 44.9], "shear_modulus_bounds_GPa": [18.8, 24.3], "universal_anisotropy_index": 1.6, "bulk_over_shear_modulus": 1.93, "young_moduli_along_x_y_z_GPa": [40.0, 37.3, 73.6], "linear_compressibilities_along_x_y_z_per_TPa": [12.0, 13.2, 0.88], "longitudinal_sound_speed_km_per_s": 3.51, "transverse_sound_speed_km_per_s": 1.94, "mean_sound_speed_km_per_s": 2.17, "debye_temperature_K": 257, "minimum_lattice_thermal_conductivity_W_per_m_K": 0.65}, "structure": {"cell": {"a": 10.84, "b": 7.235, "c": 8.133, "beta": 109.7}, "sites": [["Bi", "4e", 0.4063, 0.122, 0.2563], ["Pd", "2a", 0, 0, 0], ["Se", "4e", 0.135, 0.1703, 0.3876], ["Se", "4e", 0.3151, 0.6738, 0.3633], ["O", "4e", 0.0647, 0.119, 0.8201], ["O", "4e", 0.1557, 0.0984, 0.194], ["O", "4e", 0.2963, 0.2178, 0.4802], ["O", "4e", 0.3257, 0.6166, 0.5698], ["O", "4e", 0.4078, 0.5151, 0.3044], ["O", "4e", 0.427, 0.6445, 0.9194]], "relaxed_in": "r²SCAN", "starting_structure": "a calculated one from the Materials Project"}, "ground_state": {"method": "r²SCAN", "program": "dft", "energy_above_hull_meV_per_atom": 0, "magnetic_order": "none"}, "notes_on_the_results": {"notes": ["The remaining notes are on the crystal's structure and ground state.", "Without spin–orbit coupling, a wide gap in r²SCAN of an oxide of Bi is typically within about 10% of the measured edge of absorption."]}, "run_times": {"this_property": ["r²SCAN relaxation in a fixed cell for the elastic constants, 9 runs (38 atoms, 36 k-points): from 22 s (2 steps) to 87 s (8 steps) on 16 vCPUs (AMD EPYC), summing to 9.7 min."]}}